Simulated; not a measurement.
{"formula": "C10H12O14Y2", "space_group": "P-1", "property": "band gap under pressure", "method": {"name": "r²SCAN+rVV10, from cells of slightly less and more volume with the shape and atoms relaxed, at 0 K", "program": "dft", "known_error": "In our tests of r²SCAN on nine mostly stiff crystals without moments, the gap's dE/d ln V was on average 1.0 eV from the measured one and its dE/dP 7 meV per GPa, though a soft crystal's error per GPa can be many times that."}, "notes": ["The remaining notes are on the crystal's structure and ground state.", "The gap in r²SCAN+rVV10 is typically 20 to 30% too narrow, by our tests."], "caution": "Some of these results are doubtful; see the notes after them.", "structure": {"cell": {"a": 6.579, "b": 7.424, "c": 7.952, "alpha": 100.81, "beta": 102.55, "gamma": 100.72}, "sites": [["Y", "2i", 0.0375, 0.1162, 0.2988], ["H", "2i", 0.2061, 0.4861, 0.0632], ["H", "2i", 0.3686, 0.147, 0.0945], ["H", "2i", 0.3563, 0.6356, 0.9636], ["H", "2i", 0.4235, 0.6942, 0.3668], ["H", "2i", 0.4455, 0.4473, 0.7462], ["H", "2i", 0.5154, 0.2186, 0.291], ["C", "2i", 0.1215, 0.5371, 0.5162], ["C", "2i", 0.1485, 0.759, 0.0946], ["C", "2i", 0.2999, 0.6301, 0.0822], ["C", "2i", 0.3394, 0.1603, 0.7321], ["C", "2i", 0.4823, 0.6734, 0.2484], ["O", "2i", 0.0516, 0.7956, 0.9539], ["O", "2i", 0.12, 0.8227, 0.2433], ["O", "2i", 0.2014, 0.7018, 0.6127], ["O", "2i", 0.2029, 0.0919, 0.5814], ["O", "2i", 0.2191, 0.4288, 0.446], ["O", "2i", 0.3143, 0.0873, 0.859], ["O", "2i", 0.3664, 0.1773, 0.2192]], "relaxed_in": "r²SCAN+rVV10", "starting_structure": "a measured one from the Crystallography Open Database"}, "values": {"gap_slope_with_pressure_meV_per_GPa": 21.0, "gap_slope_with_log_volume_eV": -0.44, "least_direct_gap_slope_with_log_volume_eV": 0.04, "hydrostatic_bulk_modulus_GPa": 20.8}, "ground_state": {"method": "r²SCAN+rVV10", "program": "dft", "energy_above_hull_meV_per_atom": 83, "band_gap_eV": 4.12, "magnetic_order": "none"}, "notes_on_the_results": {"notes": ["With 2% less and more volume (steps of 0.02 in ln V), and the shape and atoms relaxed, the pressure changes by +0.42 and −0.41 GPa, which is a bulk modulus of 20.8 GPa. Each 1% of volume changes a by −0.06%, b by 0.88% and c by 0.21%, and the angles too.", "The r²SCAN+rVV10 gap changes by +6 meV when squeezed and by −12 meV when stretched, so dE/d ln V is −0.44 eV and dE/dP is 21.0 meV per GPa. The two sides differ, so that slope is rough.", "The least direct gap changes by −2 meV when squeezed and by 0 meV when stretched, so its dE/d ln V is 0.04 eV and its dE/dP is −1.8 meV per GPa. The two sides differ, so that slope is rough.", "A slope of under 1 eV in the volume is within the method's error, so even its sign is unsure."]}, "run_times": {"this_property": ["r²SCAN+rVV10 relaxation in a fixed cell, 11 runs (38 atoms, 120 k-points): from 33 s (5 steps) to 66 s (8 steps) on 16 vCPUs (AMD EPYC), summing to 9.3 min.", "r²SCAN+rVV10 single point with band energies, 3 runs (38 atoms, 36 k-points): from 14 s (bands at 77 k-points) to 18 s (bands at 76 k-points) on 16 vCPUs (AMD EPYC), summing to 47 s.", "Together these used 2.7 vCPU-hours."]}}